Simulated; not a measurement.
{"formula": "HfB2O5", "space_group": "P2_1/c", "property": "lattice thermal conductivity", "of": {"temperature_K": 300}, "method": {"name": "the phonons' Boltzmann equation with three-phonon, four-phonon and isotope scattering, and wave-like tunnelling between branches, on forces from r²SCAN", "program": "The DFT code, phono3py 4.13 and FourPhonon 1.3, with our own scripts for the force constants", "known_error": "In our test of r²SCAN near 300 K on 44 crystals that are bonded in three dimensions, it lay typically 13% above single crystals' measured values and 50% above polycrystals', and one in ten was off by a factor of 2."}, "notes": ["The crystal is taken as perfectly ordered, and any mixing of its elements on one kind of site, as in a solid solution, would usually lower the conductivity, and greatly if their masses differ widely.", "The conductivity is a mean over directions, for the perfect lattice as it is at 0 K, whether or not that survives to this temperature.", "The force constants were fitted to the forces in 70 randomly displaced supercells, with Born charges found by perturbation theory with r²SCAN.", "The strongest bonds set the cubic forces' share, which says little of a loosely held atom.", "The carriers' medians are weighted by the heat that each mode carries, and that of the free path needn't be the product of the other two. These medians follow whichever modes still carry the heat, so more scattering can raise them.", "Branches are counted from the lowest at each wavevector.", "The phonons' mesh has 225 wavevectors, and a listed mode's share of the heat is that of all its equivalent wavevectors together. The modes nearest Γ also stand for the longer waves that the mesh misses, so their shares, and those of the lowest frequencies, depend on the mesh.", "Tunnelling between branches is in the conductivity, and is left out of the shares of the heat and of the medians.", "The grains' walls are taken to scatter every phonon. The values by axis within one grain have the bulk crystal's tunnelling.", "Wavevectors q are in the reciprocal axes of the conventional cell.", "The values leave out spin–orbit coupling.", "The remaining notes are on the crystal's structure and ground state.", "The gap in r²SCAN is typically 20 to 30% too narrow, by our tests."], "structure": {"cell": {"a": 4.384, "b": 6.906, "c": 8.97, "beta": 90.72}, "sites": [["Hf", "4e", 0.0012, 0.1123, 0.1707], ["B", "4e", 0.4643, 0.0869, 0.6664], ["B", "4e", 0.4727, 0.7293, 0.5764], ["O", "4e", 0.2132, 0.5903, 0.8206], ["O", "4e", 0.2315, 0.5971, 0.532], ["O", "4e", 0.3051, 0.1551, 0.8082], ["O", "4e", 0.3294, 0.6047, 0.1503], ["O", "4e", 0.3471, 0.2217, 0.5547]], "relaxed_in": "r²SCAN", "starting_structure": "a calculated one from the Materials Project"}, "values": {"conductivity_W_per_m_K": 13, "conductivity_by_axis_W_per_m_K": {"a": 14, "b": 12, "c": 13}, "principal_conductivities_W_per_m_K": [12, 12, 15], "isotopically_pure_conductivity_W_per_m_K": 13, "conductivity_in_100_nm_grains_W_per_m_K": 6.1, "conductivity_by_axis_within_one_100_nm_grain_W_per_m_K": {"a": 6.2, "b": 6.1, "c": 6.0}, "frequency_below_which_heat_is_carried_in_100_nm_grains_cm-1": {"50%": 96, "90%": 422}, "percent_of_heat_by_the_lowest_three_branches_in_100_nm_grains": 58, "lattice_thermal_diffusivity_mm2_per_s": 4.8, "isochoric_heat_capacity_MJ_per_m3_K": 2.68, "heat_carriers": {"median_free_path_nm": 130, "median_speed_km_per_s": 4.1, "median_lifetime_ps": 29, "percent_of_heat_capacity_that_carries_half_the_heat": 0.37}, "frequency_below_which_heat_is_carried_cm-1": {"50%": 68, "90%": 245}, "percent_of_heat_by_frequency_cm-1": {"0 to 50": 15, "50 to 100": 61, "100 to 150": 11, "150 to 200": 2, "200 to 250": 1, "250 to 300": 2, "300 to 350": 2, "350 to 400": 1, "400 to 450": 1, "over 450": 4}, "percent_of_heat_by_branch": {"1": 19, "2": 33, "3": 27, "4": 3, "5": 1, "6": 1, "7 to 96": 16}, "modes_that_carry_the_most_heat": [{"branch": 3, "at": "q = (1/9, 0, 0)", "equivalent_wavevectors": 2, "frequency_cm-1": 65, "speed_km_per_s": 7.5, "lifetime_ps": 71, "percent_of_heat": 7.8}, {"branch": 3, "at": "q = (0, 0, 1/5)", "equivalent_wavevectors": 2, "frequency_cm-1": 58, "speed_km_per_s": 7.1, "lifetime_ps": 66, "percent_of_heat": 5.4}, {"branch": 2, "at": "q = (0, 0, 1/5)", "equivalent_wavevectors": 2, "frequency_cm-1": 35, "speed_km_per_s": 4.6, "lifetime_ps": 130, "percent_of_heat": 4.4}, {"branch": 3, "at": "q = (0, 1/5, 0)", "equivalent_wavevectors": 2, "frequency_cm-1": 77, "speed_km_per_s": 7.2, "lifetime_ps": 34, "percent_of_heat": 4.2}, {"branch": 2, "at": "q = (1/9, 0, −1/5)", "equivalent_wavevectors": 2, "frequency_cm-1": 52, "speed_km_per_s": 4.1, "lifetime_ps": 120, "percent_of_heat": 3.3}, {"branch": 2, "at": "q = (1/9, 1/5, 0)", "equivalent_wavevectors": 4, "frequency_cm-1": 59, "speed_km_per_s": 4.2, "lifetime_ps": 46, "percent_of_heat": 2.9}, {"branch": 2, "at": "q = (0, 1/5, 0)", "equivalent_wavevectors": 2, "frequency_cm-1": 46, "speed_km_per_s": 4.6, "lifetime_ps": 57, "percent_of_heat": 2.8}, {"branch": 1, "at": "q = (0, 0, 1/5)", "equivalent_wavevectors": 2, "frequency_cm-1": 33, "speed_km_per_s": 4.4, "lifetime_ps": 84, "percent_of_heat": 2.6}], "heat_capacity_weighted_anharmonic_linewidth_percent_of_frequency": 0.88, "cubic_forces_at_classical_thermal_displacements_percent_of_harmonic": 10, "four_phonon_percent_of_heat_carrying_phonons_scattering": 2, "tunnelling_percent_of_conductivity": 4}, "ground_state": {"method": "r²SCAN", "program": "dft", "energy_above_hull_meV_per_atom": 0, "magnetic_order": "none"}, "notes_on_the_results": {"notes": ["The direction of the lowest principal value lies along b.", "The conductivity would be 2% higher without four-phonon scattering, and unchanged in the relaxation-time approximation.", "Our own correction for the longest sound waves, which phono3py's mesh samples poorly, gives 21% of the conductivity.", "Tunnelling isn't calculated again for the mean values without four-phonon scattering, with one isotope of each element and in grains, but is held at 0.46 W/(m K).", "By the fitted force constants, the lowest optical mode at Γ is 114 cm⁻¹, moving the atoms mostly along b, with 91% of its kinetic energy on Hf; and the lowest mode of the waves that double the cell, at q = (0, 0, 1/2), is 75 cm⁻¹, with 78% of its kinetic energy on Hf and 18% on O.", "A separate calculation of its harmonic spectrum, by frozen waves, found no imaginary mode at its own wavevectors."]}, "run_times": {"this_property": ["Drawing of randomly displaced supercells: 5 s on 4 vCPUs (AMD EPYC).", "r²SCAN single point, 74 runs: from 13 s (128 atoms, 4 k-points) to 42 s (160 atoms, 6 k-points) on 16 vCPUs (AMD EPYC), summing to 32 min.", "r²SCAN DFPT permittivity and Born charges with their ground state (32 atoms, 36 k-points, further k-points of its own for the field's response): 22 s on 16 vCPUs (AMD EPYC).", "phono3py and FourPhonon, phonon Boltzmann transport with three-phonon scattering and randomly sampled four-phonon processes, after a fit of force constants to given forces (32 atoms, 225 three-phonon q-points): 11 min on 16 vCPUs (Intel Xeon).", "Together these used 11 vCPU-hours."]}}